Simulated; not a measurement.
{"formula": "Na2B2O4(OH)4·6H2O", "space_group": "P-1", "property": "infrared spectrum", "method": {"name": "r²SCAN+rVV10, from the harmonic vibrations at Γ and the Born charges, with the response to a field in r²SCAN", "program": "dft", "known_error": "In our tests of r²SCAN on 200 measured infrared and Raman lines of 41 crystals, half of the frequencies were within 1.6% and nine in ten within 7%, soft ones worst, but no intensity was compared with a measurement."}, "notes": ["By symmetry, the optical modes are 48Ag, seen in Raman spectra alone; and 51Au, seen in infrared spectra alone.", "Only a few kinds of bond are examined in naming a mode's motion, so it may also stretch others.", "The lines are at their harmonic, transverse frequencies. Stability away from Γ wasn't calculated. Intensities are areas, averaged over directions and for a mole of the formula as it's written. A relative one has the largest as 100, and is null where symmetry forbids the line. Only the main shares of the kinetic energy are given.", "Harmonic stretches of bonds to H lie several per cent above the real ones.", "The remaining notes are on the crystal's structure and ground state.", "The gap in r²SCAN+rVV10 is typically 20 to 30% too narrow, by our tests."], "structure": {"cell": {"a": 6.579, "b": 6.925, "c": 7.149, "alpha": 70.27, "beta": 79.7, "gamma": 65.02}, "sites": [["Na", "1a", 0, 0, 0], ["Na", "1d", 0.5, 0, 0], ["H", "2i", 0.009, 0.6703, 0.499], ["H", "2i", 0.0945, 0.1797, 0.2587], ["H", "2i", 0.1215, 0.5332, 0.2], ["H", "2i", 0.2453, 0.9262, 0.3313], ["H", "2i", 0.3337, 0.5916, 0.1596], ["H", "2i", 0.3342, 0.1288, 0.6463], ["H", "2i", 0.3187, 0.9005, 0.6795], ["H", "2i", 0.3178, 0.4698, 0.9212], ["B", "2i", 0.3087, 0.5089, 0.6305], ["O", "2i", 0.0642, 0.5975, 0.6321], ["O", "2i", 0.1877, 0.0509, 0.2115], ["O", "2i", 0.2017, 0.6126, 0.0975], ["O", "2i", 0.2844, 0.0163, 0.7429], ["O", "2i", 0.3672, 0.7094, 0.5354], ["O", "2i", 0.3884, 0.3647, 0.4969], ["O", "2i", 0.3962, 0.3866, 0.8241]], "relaxed_in": "r²SCAN+rVV10", "starting_structure": "a measured one from the Crystallography Open Database"}, "values": {"infrared_active_lines": 51, "strongest_line_cm-1": 3513, "its_intensity_km_per_mol": 5384, "total_intensity_km_per_mol": 26504, "highest_polar_longitudinal_frequency_cm-1": 3728, "lines": [{"frequency_cm-1": 42, "symmetry": "Au", "relative_intensity": 0, "raman_active": false, "kinetic_energy": "O 78%, Na 15%", "motion": "shifts H₂O groups"}, {"frequency_cm-1": 98, "symmetry": "Ag", "relative_intensity": null, "raman_active": true, "kinetic_energy": "O 89%", "motion": "turns H₄B₂O₈ groups"}, {"frequency_cm-1": 108, "symmetry": "Ag", "relative_intensity": null, "raman_active": true, "kinetic_energy": "O 95%", "motion": "shifts H₂O groups"}, {"frequency_cm-1": 113, "symmetry": "Au", "relative_intensity": 0, "raman_active": false, "kinetic_energy": "O 67%, Na 23%"}, {"frequency_cm-1": 125, "symmetry": "Ag", "relative_intensity": null, "raman_active": true, "kinetic_energy": "O 89%", "motion": "turns H₄B₂O₈ groups"}, {"frequency_cm-1": 127, "symmetry": "Au", "relative_intensity": 0, "raman_active": false, "kinetic_energy": "O 50%, Na 45%"}, {"frequency_cm-1": 136, "symmetry": "Au", "relative_intensity": 0, "raman_active": false, "kinetic_energy": "O 66%, Na 21%"}, {"frequency_cm-1": 138, "symmetry": "Au", "relative_intensity": 0, "raman_active": false, "kinetic_energy": "O 60%, Na 34%"}, {"frequency_cm-1": 139, "symmetry": "Ag", "relative_intensity": null, "raman_active": true, "kinetic_energy": "O 90%", "motion": "turns H₄B₂O₈ groups"}, {"frequency_cm-1": 157, "symmetry": "Au", "relative_intensity": 0, "raman_active": false, "kinetic_energy": "O 59%, Na 34%"}, {"frequency_cm-1": 163, "symmetry": "Au", "relative_intensity": 2, "raman_active": false, "kinetic_energy": "Na 57%, O 39%"}, {"frequency_cm-1": 166, "symmetry": "Ag", "relative_intensity": null, "raman_active": true, "kinetic_energy": "O 84%", "motion": "shifts H₂O groups"}, {"frequency_cm-1": 170, "symmetry": "Au", "relative_intensity": 0, "raman_active": false, "kinetic_energy": "Na 51%, O 43%"}, {"frequency_cm-1": 184, "symmetry": "Au", "relative_intensity": 2, "raman_active": false, "kinetic_energy": "O 79%"}, {"frequency_cm-1": 185, "symmetry": "Ag", "relative_intensity": null, "raman_active": true, "kinetic_energy": "O 89%", "motion": "shifts H₂O groups"}, {"frequency_cm-1": 192, "symmetry": "Ag", "relative_intensity": null, "raman_active": true, "kinetic_energy": "O 92%", "motion": "shifts H₂O groups"}, {"frequency_cm-1": 198, "symmetry": "Ag", "relative_intensity": null, "raman_active": true, "kinetic_energy": "O 92%", "motion": "shifts H₂O groups"}, {"frequency_cm-1": 207, "symmetry": "Au", "relative_intensity": 0, "raman_active": false, "kinetic_energy": "O 53%, Na 41%"}, {"frequency_cm-1": 214, "symmetry": "Ag", "relative_intensity": null, "raman_active": true, "kinetic_energy": "O 92%", "motion": "shifts H₂O groups"}, {"frequency_cm-1": 231, "symmetry": "Au", "relative_intensity": 0, "raman_active": false, "kinetic_energy": "O 78%", "motion": "shifts H₂O groups"}, {"frequency_cm-1": 234, "symmetry": "Ag", "relative_intensity": null, "raman_active": true, "kinetic_energy": "O 87%", "motion": "shifts H₂O groups"}, {"frequency_cm-1": 248, "symmetry": "Au", "relative_intensity": 2, "raman_active": false, "kinetic_energy": "O 78%", "motion": "shifts H₂O groups"}, {"frequency_cm-1": 251, "symmetry": "Ag", "relative_intensity": null, "raman_active": true, "kinetic_energy": "O 92%", "motion": "shifts H₂O groups"}, {"frequency_cm-1": 267, "symmetry": "Au", "relative_intensity": 0, "raman_active": false, "kinetic_energy": "O 54%, Na 41%"}, {"frequency_cm-1": 269, "symmetry": "Ag", "relative_intensity": null, "raman_active": true, "kinetic_energy": "O 89%", "motion": "shifts H₂O groups"}, {"frequency_cm-1": 289, "symmetry": "Au", "relative_intensity": 2, "raman_active": false, "kinetic_energy": "O 66%, Na 28%"}, {"frequency_cm-1": 291, "symmetry": "Ag", "relative_intensity": null, "raman_active": true, "kinetic_energy": "O 88%", "motion": "bends H₄B₂O₈ groups"}, {"frequency_cm-1": 298, "symmetry": "Au", "relative_intensity": 2, "raman_active": false, "kinetic_energy": "O 53%, Na 44%"}, {"frequency_cm-1": 301, "symmetry": "Au", "relative_intensity": 0, "raman_active": false, "kinetic_energy": "O 65%, Na 29%"}, {"frequency_cm-1": 311, "symmetry": "Au", "relative_intensity": 0, "raman_active": false, "kinetic_energy": "O 71%, Na 15%", "motion": "bends H₄B₂O₈ groups"}, {"frequency_cm-1": 328, "symmetry": "Ag", "relative_intensity": null, "raman_active": true, "kinetic_energy": "O 91%", "motion": "bends H₄B₂O₈ groups"}, {"frequency_cm-1": 353, "symmetry": "Au", "relative_intensity": 0, "raman_active": false, "kinetic_energy": "O 62%, Na 32%"}, {"frequency_cm-1": 378, "symmetry": "Ag", "relative_intensity": null, "raman_active": true, "kinetic_energy": "O 82%", "motion": "bends H₄B₂O₈ groups"}, {"frequency_cm-1": 405, "symmetry": "Au", "relative_intensity": 4, "raman_active": false, "kinetic_energy": "H 69%, O 27%", "motion": "bends H₄B₂O₈ groups"}, {"frequency_cm-1": 428, "symmetry": "Au", "relative_intensity": 2, "raman_active": false, "kinetic_energy": "O 78%, H 20%", "motion": "bends H₄B₂O₈ groups"}, {"frequency_cm-1": 434, "symmetry": "Ag", "relative_intensity": null, "raman_active": true, "kinetic_energy": "O 91%", "motion": "bends H₄B₂O₈ groups"}, {"frequency_cm-1": 486, "symmetry": "Ag", "relative_intensity": null, "raman_active": true, "kinetic_energy": "H 80%, O 19%", "motion": "turns H₂O groups"}, {"frequency_cm-1": 495, "symmetry": "Au", "relative_intensity": 4, "raman_active": false, "kinetic_energy": "O 64%, H 30%", "motion": "bends H₄B₂O₈ groups"}, {"frequency_cm-1": 503, "symmetry": "Ag", "relative_intensity": null, "raman_active": true, "kinetic_energy": "O 80%", "motion": "bends H₄B₂O₈ groups"}, {"frequency_cm-1": 510, "symmetry": "Ag", "relative_intensity": null, "raman_active": true, "kinetic_energy": "O 72%, H 20%", "motion": "bends H₄B₂O₈ groups"}, {"frequency_cm-1": 527, "symmetry": "Au", "relative_intensity": 2, "raman_active": false, "kinetic_energy": "O 73%, H 21%", "motion": "bends H₄B₂O₈ groups"}, {"frequency_cm-1": 551, "symmetry": "Ag", "relative_intensity": null, "raman_active": true, "kinetic_energy": "O 77%", "motion": "bends H₄B₂O₈ groups"}, {"frequency_cm-1": 557, "symmetry": "Au", "relative_intensity": 1, "raman_active": false, "kinetic_energy": "H 55%, O 42%", "motion": "turns H₂O groups"}, {"frequency_cm-1": 591, "symmetry": "Ag", "relative_intensity": null, "raman_active": true, "kinetic_energy": "H 82%, O 17%"}, {"frequency_cm-1": 625, "symmetry": "Au", "relative_intensity": 12, "raman_active": false, "kinetic_energy": "H 92%", "motion": "turns H₂O groups"}, {"frequency_cm-1": 632, "symmetry": "Ag", "relative_intensity": null, "raman_active": true, "kinetic_energy": "H 93%", "motion": "turns H₂O groups"}, {"frequency_cm-1": 641, "symmetry": "Au", "relative_intensity": 2, "raman_active": false, "kinetic_energy": "H 82%, O 17%", "motion": "turns H₂O groups"}, {"frequency_cm-1": 664, "symmetry": "Au", "relative_intensity": 3, "raman_active": false, "kinetic_energy": "O 68%, H 28%", "motion": "bends H₄B₂O₈ groups"}, {"frequency_cm-1": 667, "symmetry": "Ag", "relative_intensity": null, "raman_active": true, "kinetic_energy": "H 94%", "motion": "turns H₂O groups"}, {"frequency_cm-1": 677, "symmetry": "Ag", "relative_intensity": null, "raman_active": true, "kinetic_energy": "H 93%", "motion": "turns H₂O groups"}, {"frequency_cm-1": 684, "symmetry": "Au", "relative_intensity": 14, "raman_active": false, "kinetic_energy": "H 87%", "motion": "turns H₂O groups"}, {"frequency_cm-1": 695, "symmetry": "Ag", "relative_intensity": null, "raman_active": true, "kinetic_energy": "H 66%, O 30%"}, {"frequency_cm-1": 712, "symmetry": "Au", "relative_intensity": 10, "raman_active": false, "kinetic_energy": "H 91%", "motion": "turns H₂O groups"}, {"frequency_cm-1": 741, "symmetry": "Ag", "relative_intensity": null, "raman_active": true, "kinetic_energy": "O 57%, H 42%"}, {"frequency_cm-1": 742, "symmetry": "Au", "relative_intensity": 2, "raman_active": false, "kinetic_energy": "H 77%, O 20%", "motion": "turns H₂O groups"}, {"frequency_cm-1": 743, "symmetry": "Ag", "relative_intensity": null, "raman_active": true, "kinetic_energy": "H 84%", "motion": "turns H₂O groups"}, {"frequency_cm-1": 762, "symmetry": "Au", "relative_intensity": 5, "raman_active": false, "kinetic_energy": "H 92%", "motion": "turns H₂O groups"}, {"frequency_cm-1": 779, "symmetry": "Ag", "relative_intensity": null, "raman_active": true, "kinetic_energy": "H 90%", "motion": "turns H₂O groups"}, {"frequency_cm-1": 793, "symmetry": "Ag", "relative_intensity": null, "raman_active": true, "kinetic_energy": "H 93%", "motion": "turns H₂O groups"}, {"frequency_cm-1": 799, "symmetry": "Au", "relative_intensity": 1, "raman_active": false, "kinetic_energy": "O 76%, H 22%", "motion": "stretches B–O"}, {"frequency_cm-1": 819, "symmetry": "Au", "relative_intensity": 3, "raman_active": false, "kinetic_energy": "H 97%", "motion": "turns H₂O groups"}, {"frequency_cm-1": 843, "symmetry": "Ag", "relative_intensity": null, "raman_active": true, "kinetic_energy": "H 94%", "motion": "turns H₂O groups"}, {"frequency_cm-1": 850, "symmetry": "Au", "relative_intensity": 0, "raman_active": false, "kinetic_energy": "H 95%", "motion": "turns H₂O groups"}, {"frequency_cm-1": 876, "symmetry": "Ag", "relative_intensity": null, "raman_active": true, "kinetic_energy": "B 65%, O 29%", "motion": "stretches B–O antisymmetrically"}, {"frequency_cm-1": 884, "symmetry": "Au", "relative_intensity": 4, "raman_active": false, "kinetic_energy": "O 76%, B 19%", "motion": "stretches O–O"}, {"frequency_cm-1": 915, "symmetry": "Au", "relative_intensity": 5, "raman_active": false, "kinetic_energy": "H 89%", "motion": "bends H₄B₂O₈ groups"}, {"frequency_cm-1": 926, "symmetry": "Ag", "relative_intensity": null, "raman_active": true, "kinetic_energy": "O 87%", "motion": "stretches O–O"}, {"frequency_cm-1": 939, "symmetry": "Au", "relative_intensity": 12, "raman_active": false, "kinetic_energy": "B 52%, H 24%, O 23%", "motion": "stretches B–O antisymmetrically"}, {"frequency_cm-1": 978, "symmetry": "Ag", "relative_intensity": null, "raman_active": true, "kinetic_energy": "B 39%, H 32%, O 29%"}, {"frequency_cm-1": 991, "symmetry": "Au", "relative_intensity": 13, "raman_active": false, "kinetic_energy": "B 51%, O 40%", "motion": "stretches B–O antisymmetrically"}, {"frequency_cm-1": 1032, "symmetry": "Ag", "relative_intensity": null, "raman_active": true, "kinetic_energy": "H 90%", "motion": "bends H₄B₂O₈ groups"}, {"frequency_cm-1": 1060, "symmetry": "Au", "relative_intensity": 25, "raman_active": false, "kinetic_energy": "B 41%, H 35%, O 24%", "motion": "stretches B–O antisymmetrically"}, {"frequency_cm-1": 1066, "symmetry": "Ag", "relative_intensity": null, "raman_active": true, "kinetic_energy": "B 47%, H 31%, O 22%", "motion": "stretches B–O antisymmetrically"}, {"frequency_cm-1": 1191, "symmetry": "Ag", "relative_intensity": null, "raman_active": true, "kinetic_energy": "B 49%, H 37%", "motion": "stretches B–O antisymmetrically"}, {"frequency_cm-1": 1194, "symmetry": "Au", "relative_intensity": 15, "raman_active": false, "kinetic_energy": "H 43%, B 43%"}, {"frequency_cm-1": 1284, "symmetry": "Ag", "relative_intensity": null, "raman_active": true, "kinetic_energy": "H 83%", "motion": "bends H₄B₂O₈ groups"}, {"frequency_cm-1": 1285, "symmetry": "Au", "relative_intensity": 8, "raman_active": false, "kinetic_energy": "H 78%", "motion": "bends H₄B₂O₈ groups"}, {"frequency_cm-1": 1618, "symmetry": "Au", "relative_intensity": 3, "raman_active": false, "kinetic_energy": "H 94%", "motion": "bends H₂O groups"}, {"frequency_cm-1": 1621, "symmetry": "Ag", "relative_intensity": null, "raman_active": true, "kinetic_energy": "H 93%", "motion": "bends H₂O groups"}, {"frequency_cm-1": 1659, "symmetry": "Au", "relative_intensity": 7, "raman_active": false, "kinetic_energy": "H 94%", "motion": "bends H₂O groups"}, {"frequency_cm-1": 1667, "symmetry": "Ag", "relative_intensity": null, "raman_active": true, "kinetic_energy": "H 94%", "motion": "bends H₂O groups"}, {"frequency_cm-1": 1673, "symmetry": "Au", "relative_intensity": 1, "raman_active": false, "kinetic_energy": "H 94%", "motion": "bends H₂O groups"}, {"frequency_cm-1": 1704, "symmetry": "Ag", "relative_intensity": null, "raman_active": true, "kinetic_energy": "H 94%", "motion": "bends H₂O groups"}, {"frequency_cm-1": 3279, "symmetry": "Ag", "relative_intensity": null, "raman_active": true, "kinetic_energy": "H 94%", "motion": "stretches O–H"}, {"frequency_cm-1": 3322, "symmetry": "Au", "relative_intensity": 62, "raman_active": false, "kinetic_energy": "H 94%", "motion": "stretches O–H"}, {"frequency_cm-1": 3378, "symmetry": "Ag", "relative_intensity": null, "raman_active": true, "kinetic_energy": "H 95%", "motion": "stretches O–H"}, {"frequency_cm-1": 3384, "symmetry": "Au", "relative_intensity": 21, "raman_active": false, "kinetic_energy": "H 94%", "motion": "stretches O–H"}, {"frequency_cm-1": 3410, "symmetry": "Au", "relative_intensity": 51, "raman_active": false, "kinetic_energy": "H 95%", "motion": "stretches O–H"}, {"frequency_cm-1": 3414, "symmetry": "Ag", "relative_intensity": null, "raman_active": true, "kinetic_energy": "H 93%", "motion": "stretches O–H"}, {"frequency_cm-1": 3467, "symmetry": "Au", "relative_intensity": 25, "raman_active": false, "kinetic_energy": "H 95%", "motion": "stretches O–H"}, {"frequency_cm-1": 3480, "symmetry": "Ag", "relative_intensity": null, "raman_active": true, "kinetic_energy": "H 95%", "motion": "stretches O–H"}, {"frequency_cm-1": 3498, "symmetry": "Au", "relative_intensity": 0, "raman_active": false, "kinetic_energy": "H 94%", "motion": "stretches O–H"}, {"frequency_cm-1": 3501, "symmetry": "Ag", "relative_intensity": null, "raman_active": true, "kinetic_energy": "H 94%", "motion": "stretches O–H"}, {"frequency_cm-1": 3508, "symmetry": "Ag", "relative_intensity": null, "raman_active": true, "kinetic_energy": "H 94%", "motion": "stretches O–H"}, {"frequency_cm-1": 3513, "symmetry": "Au", "relative_intensity": 100, "raman_active": false, "kinetic_energy": "H 93%", "motion": "stretches O–H"}, {"frequency_cm-1": 3548, "symmetry": "Au", "relative_intensity": 47, "raman_active": false, "kinetic_energy": "H 94%", "motion": "stretches O–H"}, {"frequency_cm-1": 3553, "symmetry": "Ag", "relative_intensity": null, "raman_active": true, "kinetic_energy": "H 94%", "motion": "stretches O–H"}, {"frequency_cm-1": 3718, "symmetry": "Ag", "relative_intensity": null, "raman_active": true, "kinetic_energy": "H 94%", "motion": "stretches O–H"}, {"frequency_cm-1": 3722, "symmetry": "Au", "relative_intensity": 9, "raman_active": false, "kinetic_energy": "H 94%", "motion": "stretches O–H"}]}, "measured": ["The measured highest Raman-active phonon that isn't an LO mode is 3590 cm⁻¹, at -150 °C, by Raman spectroscopy, on a powder (Jones, thesis, 1979).", "A measured frequency includes anharmonicity, which a harmonic one leaves out, and a mode that the measurement doesn't see can lie higher."], "ground_state": {"method": "r²SCAN+rVV10", "program": "dft", "energy_above_hull_meV_per_atom": 40, "magnetic_order": "none"}, "notes_on_the_results": {"notes": ["The Born charges, as means over directions and each element's atoms, are 1.05 for Na, 0.56 for H, 2.05 for B and −1.08 for O. A line's dipole needn't follow from the mean Born charges, since their principal values run from 0.25 to 1.25 for H and from −2.05 to −0.46 for O.", "The remaining notes are on the crystal's structure and ground state.", "Its volume ends 6% smaller than in the measured structure from which it began. The calculation leaves out thermal and zero-point expansion."]}, "run_times": {"this_property": ["r²SCAN+rVV10 finite-difference Γ-point phonons with their ground state (34 atoms, 48 k-points): 19 min on 16 vCPUs (Intel Xeon).", "r²SCAN DFPT permittivity and Born charges with their ground state (34 atoms, 48 k-points, further k-points of its own for the field's response): 9 s on 16 vCPUs (AMD EPYC).", "Together these used 5.2 vCPU-hours."]}}